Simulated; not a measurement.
{"formula": "YPSe2S2", "space_group": "P-1", "property": "lattice thermal conductivity", "of": {"temperature_K": 600}, "method": {"name": "the phonons' Boltzmann equation with three-phonon, four-phonon and isotope scattering, and wave-like tunnelling between branches, on forces from r²SCAN+rVV10", "program": "The DFT code, phono3py 4.13 and FourPhonon 1.3, with our own scripts for the force constants", "known_error": "In our test of r²SCAN+rVV10 near 300 K on 14 crystals of layers or chains, and none of molecules, it was typically a factor of 1.4 from the measured value, and mostly too high."}, "notes": ["Se and S are ordered here on sites with like surroundings, over which a real sample may mix them at random. The conductivity is the ordered model's. Scattering by disorder is left out, so the disordered alloy's may be several times lower, above all where it mixes unlike masses.", "The conductivity is a mean over directions, for the perfect lattice as it is at 0 K, whether or not that survives to this temperature.", "The force constants were fitted to the forces in 142 randomly displaced supercells, with Born charges found by perturbation theory with r²SCAN.", "The strongest bonds set the cubic forces' share, which says little of a loosely held atom.", "The carriers' medians are weighted by the heat that each mode carries, and that of the free path needn't be the product of the other two. These medians follow whichever modes still carry the heat, so more scattering can raise them.", "Branches are counted from the lowest at each wavevector.", "The phonons' mesh has 729 wavevectors, and a listed mode's share of the heat is that of all its equivalent wavevectors together. The modes nearest Γ also stand for the longer waves that the mesh misses, so their shares, and those of the lowest frequencies, depend on the mesh.", "Tunnelling between branches is in the conductivity, and is left out of the shares of the heat and of the medians.", "An element's sites are numbered in the order in which the structure lists them.", "Wavevectors q are in the reciprocal axes of the conventional cell.", "The remaining notes are on the crystal's structure and ground state.", "The gap in r²SCAN+rVV10 is typically 20 to 30% too narrow, by our tests."], "caution": "Some of these results are doubtful; see the notes after them.", "structure": {"cell": {"a": 6.588, "b": 6.807, "c": 7.045, "alpha": 83.43, "beta": 87.92, "gamma": 81.14}, "sites": [["Y", "2i", 0.2125, 0.1965, 0.0688], ["P", "2i", 0.311, 0.7741, 0.7986], ["Se", "2i", 0.0827, 0.047, 0.7298], ["Se", "2i", 0.1228, 0.5377, 0.7613], ["S", "2i", 0.3917, 0.7741, 0.0797], ["S", "2i", 0.4368, 0.2481, 0.3703]], "relaxed_in": "r²SCAN+rVV10", "starting_structure": "a calculated one from the Open Quantum Materials Database"}, "values": {"conductivity_W_per_m_K": 1.0, "conductivity_by_axis_W_per_m_K": {"a": null, "b": null, "c": null}, "principal_conductivities_W_per_m_K": [null, null, 1.5], "isotopically_pure_conductivity_W_per_m_K": 1.0, "conductivity_in_100_nm_grains_W_per_m_K": 0.85, "frequency_below_which_heat_is_carried_in_100_nm_grains_cm-1": {"50%": 34, "90%": 109}, "percent_of_heat_by_the_lowest_three_branches_in_100_nm_grains": 79, "lattice_thermal_diffusivity_mm2_per_s": 0.67, "isochoric_heat_capacity_MJ_per_m3_K": 1.55, "heat_carriers": {"median_free_path_nm": 15, "median_speed_km_per_s": 1.9, "median_lifetime_ps": 7.4, "percent_of_heat_capacity_that_carries_half_the_heat": 0.91}, "frequency_below_which_heat_is_carried_cm-1": {"50%": 30, "90%": 89}, "percent_of_heat_by_frequency_cm-1": {"0 to 20": 20, "20 to 40": 47, "40 to 60": 16, "60 to 80": 5, "80 to 100": 2, "100 to 120": 2, "120 to 140": 2, "140 to 160": 1, "over 160": 4}, "percent_of_heat_by_branch": {"1": 21, "2": 33, "3": 29, "4": 4, "5": 2, "6": 1, "7 to 36": 11}, "modes_that_carry_the_most_heat": [{"branch": 3, "at": "q = (1/9, 0, 0)", "equivalent_wavevectors": 2, "frequency_cm-1": 25, "speed_km_per_s": 4.2, "lifetime_ps": 21, "percent_of_heat": 2.9}, {"branch": 2, "at": "q = (0, 1/9, 0)", "equivalent_wavevectors": 2, "frequency_cm-1": 11, "speed_km_per_s": 2.6, "lifetime_ps": 42, "percent_of_heat": 2.1}, {"branch": 3, "at": "q = (0, 1/9, 1/9)", "equivalent_wavevectors": 2, "frequency_cm-1": 22, "speed_km_per_s": 3.4, "lifetime_ps": 21, "percent_of_heat": 1.7}, {"branch": 3, "at": "q = (0, 1/9, 0)", "equivalent_wavevectors": 2, "frequency_cm-1": 22, "speed_km_per_s": 3.8, "lifetime_ps": 16, "percent_of_heat": 1.7}, {"branch": 3, "at": "q = (1/9, 0, 1/9)", "equivalent_wavevectors": 2, "frequency_cm-1": 24, "speed_km_per_s": 3.6, "lifetime_ps": 20, "percent_of_heat": 1.7}, {"branch": 3, "at": "q = (0, 0, 1/9)", "equivalent_wavevectors": 2, "frequency_cm-1": 12, "speed_km_per_s": 2.3, "lifetime_ps": 42, "percent_of_heat": 1.6}, {"branch": 2, "at": "q = (0, 1/9, 1/9)", "equivalent_wavevectors": 2, "frequency_cm-1": 14, "speed_km_per_s": 2.9, "lifetime_ps": 26, "percent_of_heat": 1.5}, {"branch": 2, "at": "q = (1/9, 1/9, 0)", "equivalent_wavevectors": 2, "frequency_cm-1": 20, "speed_km_per_s": 3.0, "lifetime_ps": 21, "percent_of_heat": 1.4}], "heat_capacity_weighted_anharmonic_linewidth_percent_of_frequency": 4.3, "cubic_forces_at_classical_thermal_displacements_percent_of_harmonic": 24, "four_phonon_percent_of_heat_carrying_phonons_scattering": 13, "tunnelling_percent_of_conductivity": 14}, "ground_state": {"method": "r²SCAN+rVV10", "program": "dft", "energy_above_hull_meV_per_atom": 22, "magnetic_order": "none"}, "notes_on_the_results": {"notes": ["The direction of the lowest principal value lies 3° from the normal to a and b.", "The lowest value by direction isn't settled, since much of it is tunnelling between modes, which this method overestimates across weakly bound layers or chains. So only the highest counts as a value.", "The conductivity would be 14% higher without four-phonon scattering, and 2% lower in the relaxation-time approximation.", "Our own correction for the longest sound waves, which phono3py's mesh samples poorly, gives 11% of the conductivity.", "The grains' walls are taken to scatter every phonon. The conductivity in grains includes 0.15 W/(m K) of tunnelling, which was calculated again with the walls' scattering added to the modes' widths.", "Tunnelling isn't calculated again for the mean values without four-phonon scattering and with one isotope of each element, but is held at 0.15 W/(m K).", "By the fitted force constants, the lowest optical mode at Γ is 72 cm⁻¹, with 58% of its kinetic energy on Se (40% on Se1 and 18% on Se2) and 26% on Y; and the lowest mode of the waves that double the cell, at q = (0, 0, 1/2), is 19 cm⁻¹, with 48% of its kinetic energy on Se (27% on Se2 and 22% on Se1), 30% on Y and 13% on S. Under 40 cm⁻¹ the fit can be off by tens of cm⁻¹, and can hide a weak instability. A mode can be low because its atoms are heavy, so these shares needn't show which atom is held most loosely.", "At 600 K its phonons are strongly damped. Heat then also shifts their frequencies, which is left out, and can change the value by a third or more.", "A separate calculation of its harmonic spectrum, by frozen waves, found no imaginary mode at its own wavevectors.", "The remaining notes are on the crystal's structure and ground state.", "Another structure of this formula, one from OQMD in space group P-1 too but with its atoms arranged differently, lies 17 meV per atom below the crystal."]}, "run_times": {"this_property": ["Drawing of randomly displaced supercells: 3 s on 4 vCPUs (AMD EPYC).", "r²SCAN+rVV10 single point, 146 runs: from 5 s (36 atoms, 2×2×2 k-mesh) to 56 s (60 atoms, 2×2×2 k-mesh) on 16 vCPUs, summing to 33 min.", "r²SCAN DFPT permittivity and Born charges with their ground state (12 atoms, 48 k-points, further k-points of its own for the field's response): 2.8 min on 16 vCPUs (Intel Xeon).", "phono3py and FourPhonon, phonon Boltzmann transport with three-phonon scattering and randomly sampled four-phonon processes, after a fit of force constants to given forces (12 atoms, 729 three-phonon q-points): 6.4 min on 16 vCPUs (Intel Xeon).", "Together these used 11 vCPU-hours."]}}